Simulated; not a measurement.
{"formula": "Yb2O3", "space_group": "Ia-3", "property": "magnetic ground state among collinear orders", "method": {"name": "r²SCAN", "program": "dft", "known_error": "On compounds of Ce, Yb and the actinides in our tests, it told rightly whether a magnet has a net moment or is an antiferromagnet in 29 of 41, and gave moments to 30 of 43 that have no magnetic order. Its competing phases and elements may have used any of our builds. Put on one zero, their energies agreed within 0.13 meV per atom in nine of ten, but about one magnetic run in fifty ended in another state."}, "notes": ["The moments are spins alone, and a site's is that within a sphere whose radius is about 0.4 of its atom's shortest bond.", "A label such as Yb1 counts that element's sites, in the structure's order.", "The values with spin–orbit coupling rest on a further run, with no atom moved and the spins started along c. All the others leave it out.", "r²SCAN binds trivalent Yb too weakly, by about 0.6 eV for each Yb atom beyond its usual error, and divalent YbCl₂ by 0.4, in our tests against measurement. It also puts Yb's filled 4f levels too high, which narrows the gap of a compound of divalent Yb or closes it.", "Beside the open 4f shell of trivalent Ce, Eu or Yb, the gap in r²SCAN usually opens at the 4f levels, and was 4 to 8 times too narrow in our tests on five oxides.", "With spin–orbit coupling a gap in r²SCAN is usually too narrow, so it needn't be nearer the real one than the gap without."], "caution": "Some of these results are doubtful; see the notes after them.", "values": {"magnetic_order": "ferrimagnetic", "kind_of_order_is_decided_in_this_method": false, "net_moment_μB_per_formula_unit": 1.0, "magnetisation_T": 0.17, "site_moments_μB": {"Yb1": -0.91, "Yb2": 0.92}, "with_spin_orbit": {"sizes_of_spin_moments_μB": {"Yb": 0.84}, "net_spin_moment_μB_per_formula_unit": 0.92}, "without_it_on_the_same_k_points": {"sizes_of_spin_moments_μB": {"Yb": 0.92}, "net_spin_moment_μB_per_formula_unit": 1.0}, "list_of_orders": [{"order": "the ground state's order (spins opposed in all of the Yb1–Yb2 pairs at 3.45 Å, none of the Yb2–Yb2 pairs at 3.47 Å and none at 3.94 Å)", "energy_meV_per_magnetic_atom": -0.9}, {"order": "spins opposed in 1/3 of the Yb1–Yb2 pairs at 3.45 Å, 1/3 of the Yb2–Yb2 pairs at 3.47 Å and 2/3 at 3.94 Å", "energy_meV_per_magnetic_atom": -0.8}, {"order": "spins opposed in 1/4 of the Yb1–Yb2 pairs at 3.45 Å, half of the Yb2–Yb2 pairs at 3.47 Å and half at 3.94 Å", "energy_meV_per_magnetic_atom": -0.8}, {"order": "parallel spins", "energy_meV_per_magnetic_atom": 0}]}, "structure": {"cell": {"a": 10.407}, "sites": [["Yb", "8a", 0, 0, 0], ["Yb", "24d", 0.2825, 0, 0.25], ["O", "48e", 0.098, 0.1402, 0.6307]], "relaxed_in": "r²SCAN", "starting_structure": "a measured one from the Crystallography Open Database"}, "measured": ["The measured magnetic order is antiferromagnetic, in a non-collinear pattern, at low temperature (quoted by Springell et al., arXiv:2307.01018, 2023).", "A real order can be non-collinear, or repeat over a longer distance than any of the few arrangements that are calculated."], "ground_state": {"method": "r²SCAN", "program": "dft", "energy_above_hull_meV_per_atom": 0}, "notes_on_the_results": {"notes": ["By their coarse meshes of k-points, the list's energies can be several meV off.", "The lowest orders that were compared lie within 1 meV per magnetic atom of each other, so in this method the crystal would order only below about 10 K, if at all, unless other pairs of spins couple more strongly.", "Only estimates put some other structures of this formula higher, so one may still be lower. They rest partly on a stored DFT result in the DFT code's r²SCAN+rVV10, shifted by a fit to the scale of the DFT code's r²SCAN, and partly on a structure that a learned potential relaxed, and DFT didn't.", "The magnetic order is undecided, since the lowest states are too close to rank with confidence. One of them has opposed spins and no net moment, and the values are for another. Spins are opposed in all of the Yb1–Yb2 pairs at 3.45 Å and in none of the Yb2–Yb2 pairs at 3.47 Å.", "This is the lowest state found from 51 collinear starts. The list's distances and energies, per Yb, are from rougher runs with fewer k-points, on the structure relaxed from parallel spins. With the full k-points, and relaxed only where that promised a gain, this state lies 1.0 meV per Yb below parallel spins. Relaxing this order promised next to no gain, so its structure is the one to which the parallel start relaxed. The gap depends on the order: in r²SCAN and on the same k-points, another state, with opposed spins and no net moment, has a gap that is 0.11 eV wider. In the rougher runs, an opposed order at +1.0 meV per Yb has a gap in r²SCAN that is 0.24 eV wider than parallel spins'. The list leaves out further states, from −0.8 up.", "The ground state's band edges weren't searched for again with spin–orbit coupling, so its gap with that may be too wide."]}}